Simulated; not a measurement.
{"formula": "AgScSeS", "space_group": "R3m", "property": "large polarons", "method": {"name": "r²SCAN, by Fröhlich's model and Feynman's solution of it, from the band masses, the Born charges and the vibrations at Γ", "program": "dft", "known_error": "In our tests on six simple semiconductors and halides, the electrons' coupling lay within 20% of the value that follows from measurements in five (listed by Devreese, arXiv:cond-mat/0004497) and was half of it in CuCl (whose measured phonon we took from memory), and holes, edges of d or f bands and compounds of Pb, Bi or Po weren't tested."}, "notes": ["Spin–orbit coupling is left out. Where an edge is made of the levels of Se, other than s levels, it can change that carrier's mass severalfold, and the other values change with the mass.", "Masses are in electron masses, at the polar phonons' energy from each band edge, and α is the Fröhlich coupling. The model leaves out short-range forces, which can trap a carrier whatever its α.", "Here k is in the reciprocal vectors of the cell that is given.", "The remaining notes are on the crystal's structure and ground state.", "r²SCAN puts Cu's and Ag's filled d levels too high, so such a compound's gap is typically 0.6 to 1.1 eV too narrow, and can close."], "caution": "Some of these results are doubtful; see the notes after them.", "structure": {"cell": {"a": 3.856, "c": 20.85}, "sites": [["Ag", "3a", 0, 0, 0], ["Sc", "3a", 0, 0, 0.1557], ["Se", "3a", 0, 0, 0.4111], ["S", "3a", 0, 0, 0.8835]], "relaxed_in": "r²SCAN", "starting_structure": "a calculated one, made by putting other elements into a structure from the Materials Project or the Crystallography Open Database and relaxing it with the learned potential PET-OMat"}, "values": {"electron_frohlich_coupling": 1.25, "electron_polaron_binding_meV": 41, "electron_polaron_mass_m_e": 1.0, "hole_frohlich_coupling": 0.935, "hole_polaron_binding_meV": 31, "hole_polaron_mass_m_e": 0.66, "mean_longitudinal_polar_phonon_meV": 33}, "ground_state": {"method": "r²SCAN", "program": "dft", "energy_above_hull_meV_per_atom": 16, "magnetic_order": "none"}, "notes_on_the_results": {"notes": ["ε∞ is 8.02 and ε₀ is 16.6, and 1/ε∞ − 1/ε₀, as a mean over directions, is 0.0624. The longitudinal polar modes that screen most lie between 20 and 45 meV.", "Electrons, at the zone-boundary point k = (0, 0.5, 1): the conductivity mass is 0.75, and α uses ⟨√m⟩² = 0.95. Summed over the polar modes, α is 1.25, and with a mean phonon of 32 meV the length √(ħ/2mω) is 11.1 Å. The polaron is bound by 41.3 meV, and its mass is 1.0. With the band's anisotropy, the coupling is taken to add to the polaron's mass as α = 1.66 would in a round band. By direction and band, the masses run from about 0.48 to 7.2 or more, so one mass stands for them only roughly.", "Holes, at Γ: the conductivity mass is 0.56, and α uses ⟨√m⟩² = 0.53, over 2 bands. Summed over the polar modes, α is 0.94, and with a mean phonon of 33 meV the length √(ħ/2mω) is 14.9 Å. The polaron is bound by 30.8 meV, and its mass is 0.66. By direction and band, the masses run from about 0.23 to 1.0 or more, so one mass stands for them only roughly.", "With so narrow a calculated gap, ε∞ and a light band's mass can be far off, and the polarons' values with them."]}, "run_times": {"this_property": ["r²SCAN DFPT Γ-point phonons, permittivity and Born charges with their ground state (4 atoms, 196 k-points, further k-points of its own for the field's response): 27 s on 4 vCPUs (AMD EPYC 9R45).", "r²SCAN single point with band energies, 2 runs (4 atoms, 108 k-points): 8 s (bands at 98 k-points) and 12 s (bands at 56 k-points) on 4 vCPUs.", "Together these used 3.1 vCPU-minutes."]}}